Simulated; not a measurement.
{"material": "HfIr₃ on InAlAs₂(001)", "family": "metallic compounds on III–V and II–VI semiconductors", "design": {"semiconductor": "InAlAs2", "face": "(001)", "contact": "HfIr3"}, "name": "HfIr₃ on InAlAs₂(001)", "semiconductor": "InAlAs2", "semiconductor_face": "(001)", "contact": "HfIr3", "contact_structure": "relaxed from COD 1522740", "contact_space_group": "Pm-3m", "spin": "none, so any magnetic order is left out", "terminating_element": null, "segregated_element": null, "method": "Periodic cells of alternating semiconductor and contact, each with two interfaces and its own orientation of the contact, which takes the strain. The learned potential PET-MAD chose each cell's endings and arrangement. Our DFT code then relaxed all but the semiconductor's middle in r²SCAN (PAW, 480 eV). A barrier joins r²SCAN's Fermi level to the bulk's HSE06 band edges through the electrostatic potential in that middle, with spin–orbit coupling in the valence edge. It and the interface energy are means of the cell's two interfaces. The interface energy is against the bulk semiconductor and the strained contact, whose strain energy is the learned potential's, at the chemical potentials given, which are in the middle of any range that is left free, and against the pure element for any added atoms. That with no reservoir has each cell at the potentials that favour it least, of those that the two crystals allow with the difference between the two mixed elements held as given. A relaxation has settled once its forces are under 0.12 eV/Å and the next step promises under 0.03 eV, or once they are under 0.35 eV/Å and two steps have gained under 0.03 eV.", "check_against_measurements": {"summary": "This method failed its comparison with measurements on such contacts. Against 47 published barriers of cleanly laid contacts on III–V crystals, nearly all pure metals and two on an antimony-covered face, it was 0.30 eV off (root mean square), and 0.19 eV too low on average. The difference between two contacts on one crystal was 0.22 eV off, which is worse than the 0.17 eV of predicting none, though the difference between two semiconductors under one metal did beat that. These compounds, the ordered alloys and interface energies are unchecked. So these values are this method's, and aren't known to be a real contact's.", "properties": {}}, "notes": ["arsenic's chemical potential is against its layers as r²SCAN relaxed them, which lie much further apart than in grey arsenic", "every interface is clean and at 0 K; the search lets the outer 3 to 4 Å of each crystal mix, which for a reactive metal can take up most or all of the contact, as that may be only 11 Å thick", "the search is short and can miss the lowest arrangement, and the barriers have no image lowering or band bending", "the k-mesh is shifted to leave out the zone's centre, so states at a band's very edge aren't sampled; a negative barrier means that the Fermi level lies in the band, and its size is rough", "VASP supplied the band edges' small steps from the k-mesh to the true extrema, and the spin–orbit shift", "the two mixed elements' chemical potentials differ as the energies of formation of InAs and AlAs do, or as nearly as the contact allows", "InAlAs₂ is an ordered crystal, which stands for the alloy with equal parts"], "caution": "Some of these results are doubtful; see the notes after them.", "electron_barrier_eV": 0.75, "hole_barrier_eV": 0.61, "hse06_band_gap_eV": 1.36, "interface_energy_J_per_m2": 0.82, "interface_energy_with_no_reservoir_J_per_m2": 1.11, "values_are": "means over the cells", "cells_without_a_result": 0, "barrier_standard_error_eV": 0.08, "barrier_standard_error_is": "from the difference between a cell's two interfaces", "chemical_potentials_against_the_elements_eV": {"In": -0.37, "Al": -0.85, "As": -0.37, "Hf": -1.7, "Ir": -0.57}, "cells": [{"contact_face": "(110)", "contact_strains_percent": [5.4, -0.6], "area_angstrom2": 69.1, "formula": "Al15As34Hf15In17Ir40", "electron_barrier_eV": 0.77, "hole_barrier_eV": 0.59, "interface_energy_J_per_m2": 0.89, "depth_of_the_deepest_atom_whose_bonding_differs_from_the_bulks_angstrom": 4.4, "k_mesh": [4, 2, 1], "largest_force_eV_per_angstrom": 0.054, "relaxation_settled": true, "thickest_mixed_layer_angstrom": 0.4, "contact_atoms": 55, "contact_atoms_over_3.6_angstrom_from_the_semiconductors": 30, "structure_from_the_learned_potential": {"lattice_angstrom": [[4.156, 4.156, 0.0], [-8.311, 8.311, 0.0], [3.373, -3.592, 36.604]], "species": ["Hf", "Hf", "Hf", "Ir", "Ir", "Ir", "Ir", "Ir", "Ir", "Ir", "Ir", "Ir", "Hf", "Hf", "Hf", "Ir", "Ir", "Ir", "As", "As", "As", "As", "As", "In", "In", "In", "In", "In", "As", "As", "As", "As", "Al", "Al", "Al", "Al", "As", "As", "As", "As", "In", "In", "In", "In", "As", "As", "As", "As", "Al", "Al", "Al", "Al", "As", "As", "As", "As", "In", "In", "In", "In", "As", "As", "As", "As", "Al", "Al", "Al", "Al", "As", "As", "As", "As", "In", "In", "In", "In", "As", "As", "As", "Ir", "Al", "Al", "Al", "As", "As", "Ir", "Ir", "Ir", "Hf", "Hf", "Hf", "Ir", "Ir", "Ir", "Ir", "Ir", "Ir", "Ir", "Ir", "Ir", "Hf", "Hf", "Hf", "Ir", "Ir", "Ir", "Ir", "Ir", "Ir", "Hf", "Hf", "Hf", "Ir", "Ir", "Ir", "Ir", "Ir", "Ir", "Ir", "Ir", "Ir"], "cartesian_positions_angstrom": [[2.138, 4.467, -16.629], [-0.636, 7.232, -16.614], [-3.41, 10.008, -16.604], [0.065, 2.387, -16.587], [-2.713, 5.165, -16.58], [-5.475, 7.923, -16.582], [-2.315, 2.772, -15.228], [-0.313, 4.797, -15.215], [-5.857, 10.319, -15.215], [-5.133, 5.51, -15.207], [-7.87, 8.304, -15.212], [-3.042, 7.579, -15.165], [0.059, 2.399, -13.972], [-5.459, 7.921, -13.969], [-2.718, 5.182, -13.961], [2.138, 4.472, -13.795], [-0.591, 7.242, -13.773], [-3.425, 10.001, -13.717], [-5.669, 10.564, -12.659], [-2.491, 2.546, -12.653], [-0.146, 4.948, -12.655], [-5.272, 5.411, -12.597], [-8.037, 8.189, -12.648], [-2.96, 7.686, -12.164], [-2.18, 5.93, -10.094], [-6.067, 6.737, -10.111], [-6.156, 9.632, -10.132], [-2.151, 3.076, -9.978], [0.008, 2.088, -8.769], [-4.087, 10.364, -8.677], [-0.024, 6.268, -8.612], [-4.166, 6.212, -8.41], [-0.041, 8.27, -7.166], [-4.134, 8.347, -7.21], [-0.045, 0.017, -7.339], [0.076, 4.142, -7.313], [-2.098, 8.309, -5.841], [-6.271, 8.333, -5.939], [2.098, 4.155, -5.915], [-2.032, 4.14, -5.933], [-2.078, 6.233, -4.298], [-6.233, 6.233, -4.298], [2.078, 2.078, -4.298], [2.078, 6.233, -4.298], [0.0, 6.233, -2.695], [-4.156, 6.233, -2.695], [-4.156, 10.389, -2.695], [0.0, 2.078, -2.695], [0.0, 8.311, -1.348], [-4.156, 8.311, -1.348], [0.0, 0.0, -1.348], [0.0, 4.156, -1.348], [-2.078, 8.311, 0.0], [-6.233, 8.311, 0.0], [2.078, 4.156, 0.0], [-2.078, 4.156, 0.0], [-2.078, 6.233, 1.603], [-6.233, 6.233, 1.603], [2.078, 2.078, 1.603], [2.078, 6.233, 1.603], [0.0, 6.233, 3.206], [-4.156, 6.233, 3.206], [-4.156, 10.389, 3.206], [0.0, 2.078, 3.206], [0.0, 8.311, 4.554], [-4.156, 8.311, 4.554], [0.0, 0.0, 4.554], [0.0, 4.156, 4.554], [-2.102, 8.291, 5.907], [-6.262, 8.286, 5.854], [2.117, 4.054, 5.925], [-2.061, 4.173, 5.963], [-1.725, 2.003, 7.421], [-5.623, 10.235, 7.478], [-2.628, 10.385, 7.444], [-2.205, 6.278, 7.622], [-4.653, 6.611, 8.923], [0.44, 2.39, 9.045], [0.326, 6.935, 9.095], [-1.732, 1.958, 10.238], [-5.03, 9.754, 10.36], [-0.647, 8.811, 10.44], [0.769, 4.323, 10.479], [-3.284, 11.48, 10.595], [-2.318, 6.941, 10.641], [-0.057, 6.388, 11.557], [-2.834, 9.201, 11.682], [2.799, 3.648, 11.726], [-2.067, 4.25, 11.785], [-4.893, 7.172, 11.779], [0.648, 1.596, 11.776], [-4.472, 4.738, 13.004], [-5.264, 9.522, 13.057], [0.316, 3.982, 13.064], [-1.757, 1.908, 13.062], [-2.477, 6.713, 13.124], [-7.242, 7.491, 13.144], [-2.097, 4.332, 14.451], [-4.859, 7.101, 14.468], [0.651, 1.575, 14.471], [-0.022, 6.431, 14.481], [-2.792, 9.177, 14.484], [2.734, 3.644, 14.502], [-1.77, 1.908, 15.852], [-4.523, 4.68, 15.838], [-7.304, 7.445, 15.867], [0.313, 3.997, 15.857], [-2.434, 6.763, 15.867], [-5.224, 9.526, 15.837], [-2.107, 4.334, 17.233], [-4.874, 7.109, 17.228], [0.659, 1.572, 17.23], [-0.022, 6.415, 17.242], [-2.793, 9.183, 17.238], [2.746, 3.641, 17.246], [0.318, 3.994, 18.64], [-2.448, 6.757, 18.636], [-5.22, 9.534, 18.618], [-1.764, 1.907, 18.637], [-4.53, 4.675, 18.622], [-7.298, 7.458, 18.636]]}, "structure_relaxed_in_r2scan": {"lattice_angstrom": [[4.156, 4.156, 0.0], [-8.311, 8.311, 0.0], [3.379, -3.579, 36.618]], "species": ["Hf", "Hf", "Hf", "Ir", "Ir", "Ir", "Ir", "Ir", "Ir", "Ir", "Ir", "Ir", "Hf", "Hf", "Hf", "Ir", "Ir", "Ir", "As", "As", "As", "As", "As", "In", "In", "In", "In", "In", "As", "As", "As", "As", "Al", "Al", "Al", "Al", "As", "As", "As", "As", "In", "In", "In", "In", "As", "As", "As", "As", "Al", "Al", "Al", "Al", "As", "As", "As", "As", "In", "In", "In", "In", "As", "As", "As", "As", "Al", "Al", "Al", "Al", "As", "As", "As", "As", "In", "In", "In", "In", "As", "As", "As", "Ir", "Al", "Al", "Al", "As", "As", "Ir", "Ir", "Ir", "Hf", "Hf", "Hf", "Ir", "Ir", "Ir", "Ir", "Ir", "Ir", "Ir", "Ir", "Ir", "Hf", "Hf", "Hf", "Ir", "Ir", "Ir", "Ir", "Ir", "Ir", "Hf", "Hf", "Hf", "Ir", "Ir", "Ir", "Ir", "Ir", "Ir", "Ir", "Ir", "Ir"], "cartesian_positions_angstrom": [[2.132, 4.449, -16.66], [-0.64, 7.218, -16.65], [-3.411, 9.989, -16.633], [0.06, 2.372, -16.619], [-2.72, 5.152, -16.609], [-5.489, 7.911, -16.613], [-2.341, 2.731, -15.237], [-0.303, 4.803, -15.221], [-5.841, 10.323, -15.221], [-5.146, 5.483, -15.216], [-7.904, 8.271, -15.218], [-3.036, 7.577, -15.152], [0.051, 2.38, -14.012], [-5.459, 7.885, -14.012], [-2.73, 5.177, -14.0], [2.126, 4.45, -13.829], [-0.592, 7.231, -13.809], [-3.428, 9.993, -13.738], [-5.679, 10.515, -12.694], [-2.493, 2.558, -12.695], [-0.162, 4.922, -12.691], [-5.264, 5.398, -12.611], [-8.051, 8.183, -12.678], [-2.965, 7.658, -12.192], [-2.188, 5.953, -10.072], [-6.076, 6.772, -10.102], [-6.15, 9.643, -10.085], [-2.158, 3.105, -9.983], [-0.006, 2.096, -8.757], [-4.081, 10.374, -8.649], [-0.015, 6.272, -8.605], [-4.177, 6.213, -8.397], [-0.032, 8.266, -7.158], [-4.138, 8.346, -7.197], [-0.048, 0.028, -7.326], [0.078, 4.149, -7.312], [-2.094, 8.309, -5.841], [-6.276, 8.334, -5.926], [2.095, 4.156, -5.908], [-2.025, 4.145, -5.922], [-2.078, 6.233, -4.298], [-6.233, 6.233, -4.298], [2.078, 2.078, -4.298], [2.078, 6.233, -4.298], [0.0, 6.233, -2.695], [-4.156, 6.233, -2.695], [-4.156, 10.389, -2.695], [0.0, 2.078, -2.695], [0.0, 8.311, -1.348], [-4.156, 8.311, -1.348], [0.0, 0.0, -1.348], [0.0, 4.156, -1.348], [-2.078, 8.311, 0.0], [-6.233, 8.311, 0.0], [2.078, 4.156, 0.0], [-2.078, 4.156, 0.0], [-2.078, 6.233, 1.603], [-6.233, 6.233, 1.603], [2.078, 2.078, 1.603], [2.078, 6.233, 1.603], [0.0, 6.233, 3.206], [-4.156, 6.233, 3.206], [-4.156, 10.389, 3.206], [0.0, 2.078, 3.206], [0.0, 8.311, 4.554], [-4.156, 8.311, 4.554], [0.0, 0.0, 4.554], [0.0, 4.156, 4.554], [-2.098, 8.293, 5.893], [-6.259, 8.322, 5.848], [2.115, 4.032, 5.93], [-2.061, 4.193, 5.972], [-1.708, 1.997, 7.39], [-5.601, 10.24, 7.53], [-2.628, 10.401, 7.413], [-2.274, 6.306, 7.627], [-4.682, 6.625, 8.91], [0.404, 2.357, 9.018], [0.377, 6.999, 9.092], [-1.75, 1.941, 10.232], [-5.03, 9.794, 10.446], [-0.638, 8.816, 10.43], [0.756, 4.293, 10.515], [-3.279, 11.491, 10.583], [-2.3, 6.915, 10.654], [-0.054, 6.393, 11.579], [-2.817, 9.194, 11.701], [2.799, 3.666, 11.742], [-2.073, 4.262, 11.804], [-4.896, 7.175, 11.78], [0.631, 1.568, 11.781], [-4.499, 4.731, 13.011], [-5.26, 9.539, 13.059], [0.324, 3.97, 13.055], [-1.774, 1.911, 13.06], [-2.45, 6.745, 13.115], [-7.239, 7.455, 13.133], [-2.098, 4.342, 14.469], [-4.864, 7.109, 14.486], [0.658, 1.573, 14.482], [-0.021, 6.426, 14.482], [-2.794, 9.171, 14.492], [2.737, 3.652, 14.499], [-1.761, 1.914, 15.852], [-4.522, 4.69, 15.847], [-7.314, 7.439, 15.867], [0.312, 3.996, 15.858], [-2.441, 6.754, 15.868], [-5.213, 9.536, 15.847], [-2.1, 4.332, 17.232], [-4.87, 7.112, 17.227], [0.659, 1.568, 17.227], [-0.019, 6.421, 17.237], [-2.793, 9.187, 17.239], [2.741, 3.646, 17.238], [0.323, 3.996, 18.635], [-2.442, 6.759, 18.624], [-5.228, 9.531, 18.611], [-1.774, 1.902, 18.628], [-4.532, 4.669, 18.62], [-7.297, 7.461, 18.627]]}}, {"contact_face": "(111)", "contact_strains_percent": [5.4, 1.4], "area_angstrom2": 86.3, "formula": "Al21As39Hf18In20Ir55", "electron_barrier_eV": 0.81, "hole_barrier_eV": 0.55, "interface_energy_J_per_m2": 1.02, "depth_of_the_deepest_atom_whose_bonding_differs_from_the_bulks_angstrom": 4.2, "k_mesh": [6, 2, 1], "largest_force_eV_per_angstrom": 0.089, "relaxation_settled": true, "thickest_mixed_layer_angstrom": 0.7, "contact_atoms": 73, "contact_atoms_over_3.6_angstrom_from_the_semiconductors": 49, "structure_from_the_learned_potential": {"lattice_angstrom": [[4.156, 4.156, 0.0], [-12.467, 8.311, 0.0], [3.745, -3.797, 37.467]], "species": ["Hf", "Hf", "Hf", "Ir", "Ir", "Ir", "Ir", "Ir", "Ir", "Ir", "Ir", "Ir", "Hf", "Hf", "Ir", "Hf", "Ir", "Ir", "Ir", "Ir", "Ir", "Ir", "Ir", "Ir", "Al", "As", "As", "Al", "Al", "As", "Al", "Ir", "As", "In", "In", "In", "In", "In", "As", "As", "As", "As", "As", "Al", "Al", "Al", "Al", "Al", "As", "As", "As", "As", "As", "In", "In", "In", "In", "In", "As", "As", "As", "As", "As", "Al", "Al", "Al", "Al", "Al", "As", "As", "As", "As", "As", "In", "In", "In", "In", "In", "As", "As", "As", "As", "As", "Al", "Al", "Al", "Al", "Al", "As", "As", "As", "As", "As", "In", "In", "In", "In", "In", "As", "As", "Al", "As", "Al", "As", "As", "Ir", "Ir", "Ir", "Ir", "Ir", "Ir", "Hf", "Ir", "Ir", "Hf", "Hf", "Ir", "Ir", "Ir", "Ir", "Ir", "Ir", "Ir", "Ir", "Ir", "Ir", "Hf", "Hf", "Hf", "Hf", "Hf", "Hf", "Ir", "Ir", "Ir", "Ir", "Ir", "Ir", "Ir", "Ir", "Ir", "Hf", "Hf", "Hf", "Ir", "Ir", "Ir", "Ir", "Ir", "Ir", "Ir", "Ir", "Ir"], "cartesian_positions_angstrom": [[-3.027, 7.186, -16.876], [-1.658, 1.656, -16.855], [-8.628, 8.569, -16.824], [-9.283, 11.343, -16.828], [-0.249, 6.52, -16.836], [-5.122, 5.128, -16.832], [-2.351, 4.416, -16.837], [-5.778, 7.918, -16.798], [-7.91, 5.784, -16.804], [-6.485, 10.666, -16.796], [0.413, 3.727, -16.794], [-11.35, 9.28, -16.776], [-3.964, 3.972, -14.712], [-5.347, 9.522, -14.654], [-8.07, 10.207, -14.609], [1.654, 2.63, -14.63], [0.877, 5.36, -14.581], [-7.35, 7.354, -14.594], [-1.834, 5.991, -14.588], [-0.479, 0.528, -14.575], [-1.193, 3.3, -14.541], [-6.707, 4.665, -14.49], [-4.661, 6.713, -14.46], [-10.274, 8.07, -14.466], [-8.368, 8.607, -12.84], [-2.927, 7.116, -12.778], [-6.298, 6.274, -12.722], [-0.622, 4.805, -12.62], [-8.314, 11.557, -12.619], [-2.777, 2.703, -12.527], [-0.269, 1.934, -12.537], [1.943, 4.349, -12.192], [-10.34, 8.087, -11.57], [2.015, 2.334, -10.382], [-2.012, 5.757, -10.353], [-6.252, 9.968, -10.102], [-6.237, 7.05, -10.106], [-2.109, 1.455, -9.874], [-4.096, 6.235, -8.737], [-8.405, 10.404, -8.634], [-8.272, 6.252, -8.607], [0.055, 2.103, -8.563], [-0.094, 6.262, -8.553], [-8.344, 8.339, -7.255], [-4.179, 4.209, -7.276], [-4.064, 8.304, -7.297], [0.03, -0.008, -7.25], [-0.044, 4.184, -7.2], [-10.388, 8.305, -5.881], [-6.212, 4.158, -5.892], [-6.199, 8.31, -5.957], [2.08, 4.16, -5.91], [-2.121, 4.158, -5.895], [-6.233, 10.389, -4.298], [-2.078, 6.233, -4.298], [-6.233, 6.233, -4.298], [-10.389, 10.389, -4.298], [-2.078, 2.078, -4.298], [-8.311, 6.233, -2.695], [0.0, 6.233, -2.695], [-4.156, 6.233, -2.695], [-8.311, 10.389, -2.695], [0.0, 2.078, -2.695], [-8.311, 8.311, -1.348], [-4.156, 4.156, -1.348], [-4.156, 8.311, -1.348], [0.0, 0.0, -1.348], [0.0, 4.156, -1.348], [-10.389, 8.311, 0.0], [-6.233, 4.156, 0.0], [-6.233, 8.311, 0.0], [2.078, 4.156, 0.0], [-2.078, 4.156, 0.0], [-6.233, 10.389, 1.603], [-2.078, 6.233, 1.603], [-6.233, 6.233, 1.603], [-10.389, 10.389, 1.603], [-2.078, 2.078, 1.603], [-8.311, 6.233, 3.206], [0.0, 6.233, 3.206], [-4.156, 6.233, 3.206], [-8.311, 10.389, 3.206], [0.0, 2.078, 3.206], [-8.311, 8.311, 4.554], [-4.156, 4.156, 4.554], [-4.156, 8.311, 4.554], [0.0, 0.0, 4.554], [0.0, 4.156, 4.554], [-10.375, 8.35, 6.002], [-6.237, 4.167, 5.925], [-6.233, 8.334, 5.824], [2.063, 4.155, 5.859], [-2.071, 4.103, 5.971], [-2.942, 6.238, 7.343], [-1.677, 1.996, 7.554], [-6.34, 10.34, 7.495], [-5.978, 6.29, 7.484], [1.966, 2.18, 7.61], [-8.314, 10.647, 9.27], [-5.1, 9.344, 9.672], [-0.56, 0.59, 9.719], [-1.717, 5.845, 9.82], [-7.151, 7.072, 9.805], [0.726, 3.397, 9.885], [-4.926, 4.868, 9.915], [-0.531, 4.627, 11.566], [-3.237, 5.29, 11.613], [-6.666, 8.75, 11.601], [-7.47, 11.517, 11.605], [-1.186, 7.339, 11.63], [-8.788, 6.678, 11.62], [-9.484, 9.391, 11.659], [0.212, 1.815, 11.66], [2.285, 3.928, 11.679], [-2.548, 2.502, 11.76], [-3.923, 8.043, 11.764], [-6.027, 5.99, 11.745], [-9.038, 11.023, 13.86], [-8.334, 8.302, 13.871], [-0.002, 6.232, 13.894], [-2.117, 4.113, 13.891], [-11.081, 8.976, 13.867], [-5.55, 7.637, 13.912], [-7.674, 5.514, 13.912], [-1.414, 1.385, 13.914], [-2.786, 6.898, 13.936], [-6.282, 10.399, 13.903], [0.665, 3.453, 13.958], [-4.884, 4.846, 14.003], [-1.633, 5.728, 16.181], [-0.23, 0.184, 16.142], [-7.174, 7.126, 16.164], [-3.703, 3.657, 16.159], [1.846, 2.274, 16.133], [-5.1, 9.215, 16.16], [-4.397, 6.447, 16.165], [1.147, 5.048, 16.151], [-9.926, 7.816, 16.142], [-6.482, 4.353, 16.163], [-0.927, 2.964, 16.153], [-7.856, 9.89, 16.142], [-2.534, 2.512, 18.388], [-9.459, 9.424, 18.376], [-3.917, 8.06, 18.401], [-0.446, 4.569, 18.399], [-7.378, 11.495, 18.382], [-5.991, 5.962, 18.408], [-1.137, 7.339, 18.406], [0.231, 1.79, 18.391], [-6.698, 8.717, 18.398], [-3.228, 5.275, 18.431], [2.319, 3.89, 18.392], [-8.756, 6.656, 18.412]]}, "structure_relaxed_in_r2scan": {"lattice_angstrom": [[4.156, 4.156, 0.0], [-12.467, 8.311, 0.0], [3.778, -3.842, 37.422]], "species": ["Hf", "Hf", "Hf", "Ir", "Ir", "Ir", "Ir", "Ir", "Ir", "Ir", "Ir", "Ir", "Hf", "Hf", "Ir", "Hf", "Ir", "Ir", "Ir", "Ir", "Ir", "Ir", "Ir", "Ir", "Al", "As", "As", "Al", "Al", "As", "Al", "Ir", "As", "In", "In", "In", "In", "In", "As", "As", "As", "As", "As", "Al", "Al", "Al", "Al", "Al", "As", "As", "As", "As", "As", "In", "In", "In", "In", "In", "As", "As", "As", "As", "As", "Al", "Al", "Al", "Al", "Al", "As", "As", "As", "As", "As", "In", "In", "In", "In", "In", "As", "As", "As", "As", "As", "Al", "Al", "Al", "Al", "Al", "As", "As", "As", "As", "As", "In", "In", "In", "In", "In", "As", "As", "Al", "As", "Al", "As", "As", "Ir", "Ir", "Ir", "Ir", "Ir", "Ir", "Hf", "Ir", "Ir", "Hf", "Hf", "Ir", "Ir", "Ir", "Ir", "Ir", "Ir", "Ir", "Ir", "Ir", "Ir", "Hf", "Hf", "Hf", "Hf", "Hf", "Hf", "Ir", "Ir", "Ir", "Ir", "Ir", "Ir", "Ir", "Ir", "Ir", "Hf", "Hf", "Hf", "Ir", "Ir", "Ir", "Ir", "Ir", "Ir", "Ir", "Ir", "Ir"], "cartesian_positions_angstrom": [[-3.038, 7.201, -16.839], [-1.669, 1.674, -16.832], [-8.631, 8.569, -16.786], [-9.314, 11.338, -16.809], [-0.278, 6.534, -16.827], [-5.12, 5.13, -16.827], [-2.369, 4.449, -16.83], [-5.781, 7.935, -16.788], [-7.93, 5.786, -16.794], [-6.488, 10.667, -16.801], [0.429, 3.719, -16.805], [-11.342, 9.32, -16.765], [-3.96, 3.972, -14.702], [-5.343, 9.523, -14.636], [-8.063, 10.231, -14.611], [1.666, 2.609, -14.611], [0.875, 5.345, -14.581], [-7.349, 7.346, -14.625], [-1.844, 6.002, -14.617], [-0.498, 0.536, -14.589], [-1.19, 3.289, -14.549], [-6.692, 4.68, -14.506], [-4.666, 6.713, -14.476], [-10.296, 8.07, -14.486], [-8.406, 8.605, -12.894], [-2.942, 7.148, -12.81], [-6.3, 6.296, -12.736], [-0.668, 4.823, -12.638], [-8.274, 11.586, -12.635], [-2.764, 2.67, -12.57], [-0.273, 1.966, -12.552], [1.953, 4.323, -12.217], [-10.31, 8.057, -11.531], [2.021, 2.309, -10.375], [-2.015, 5.713, -10.364], [-6.213, 9.922, -10.088], [-6.22, 7.02, -10.107], [-2.124, 1.441, -9.876], [-4.086, 6.221, -8.724], [-8.388, 10.405, -8.63], [-8.248, 6.242, -8.586], [0.046, 2.091, -8.566], [-0.1, 6.25, -8.548], [-8.341, 8.332, -7.254], [-4.174, 4.198, -7.267], [-4.059, 8.291, -7.286], [0.035, -0.011, -7.248], [-0.042, 4.171, -7.196], [-10.385, 8.304, -5.876], [-6.207, 4.156, -5.883], [-6.197, 8.313, -5.948], [2.085, 4.158, -5.906], [-2.118, 4.158, -5.888], [-6.233, 10.389, -4.298], [-2.078, 6.233, -4.298], [-6.233, 6.233, -4.298], [-10.389, 10.389, -4.298], [-2.078, 2.078, -4.298], [-8.311, 6.233, -2.695], [0.0, 6.233, -2.695], [-4.156, 6.233, -2.695], [-8.311, 10.389, -2.695], [0.0, 2.078, -2.695], [-8.311, 8.311, -1.348], [-4.156, 4.156, -1.348], [-4.156, 8.311, -1.348], [0.0, 0.0, -1.348], [0.0, 4.156, -1.348], [-10.389, 8.311, 0.0], [-6.233, 4.156, 0.0], [-6.233, 8.311, 0.0], [2.078, 4.156, 0.0], [-2.078, 4.156, 0.0], [-6.233, 10.389, 1.603], [-2.078, 6.233, 1.603], [-6.233, 6.233, 1.603], [-10.389, 10.389, 1.603], [-2.078, 2.078, 1.603], [-8.311, 6.233, 3.206], [0.0, 6.233, 3.206], [-4.156, 6.233, 3.206], [-8.311, 10.389, 3.206], [0.0, 2.078, 3.206], [-8.311, 8.311, 4.554], [-4.156, 4.156, 4.554], [-4.156, 8.311, 4.554], [0.0, 0.0, 4.554], [0.0, 4.156, 4.554], [-10.387, 8.356, 6.014], [-6.231, 4.185, 5.911], [-6.245, 8.357, 5.818], [2.069, 4.204, 5.861], [-2.078, 4.133, 5.974], [-2.972, 6.276, 7.335], [-1.713, 2.042, 7.59], [-6.337, 10.34, 7.516], [-5.93, 6.307, 7.472], [2.035, 2.222, 7.584], [-8.323, 10.653, 9.266], [-5.063, 9.362, 9.675], [-0.582, 0.592, 9.745], [-1.719, 5.849, 9.84], [-7.084, 7.011, 9.811], [0.75, 3.346, 9.92], [-4.939, 4.818, 9.966], [-0.532, 4.612, 11.578], [-3.237, 5.296, 11.638], [-6.667, 8.762, 11.572], [-7.485, 11.53, 11.614], [-1.214, 7.317, 11.683], [-8.766, 6.692, 11.624], [-9.497, 9.393, 11.668], [0.202, 1.803, 11.69], [2.276, 3.935, 11.7], [-2.561, 2.508, 11.745], [-3.944, 8.057, 11.736], [-6.035, 5.993, 11.787], [-9.031, 11.016, 13.851], [-8.342, 8.305, 13.873], [0.002, 6.208, 13.883], [-2.11, 4.112, 13.877], [-11.076, 8.97, 13.861], [-5.54, 7.624, 13.911], [-7.664, 5.493, 13.905], [-1.42, 1.389, 13.915], [-2.8, 6.899, 13.931], [-6.265, 10.385, 13.856], [0.671, 3.443, 13.934], [-4.873, 4.825, 13.984], [-1.63, 5.722, 16.166], [-0.228, 0.178, 16.131], [-7.163, 7.119, 16.155], [-3.696, 3.654, 16.145], [1.844, 2.265, 16.12], [-5.094, 9.209, 16.14], [-4.401, 6.421, 16.146], [1.141, 5.021, 16.135], [-9.922, 7.785, 16.112], [-6.465, 4.346, 16.15], [-0.91, 2.964, 16.128], [-7.833, 9.893, 16.107], [-2.508, 2.476, 18.36], [-9.429, 9.387, 18.341], [-3.902, 8.028, 18.381], [-0.422, 4.542, 18.376], [-7.363, 11.468, 18.358], [-5.971, 5.924, 18.383], [-1.118, 7.325, 18.386], [0.264, 1.783, 18.366], [-6.669, 8.715, 18.381], [-3.23, 5.238, 18.411], [2.315, 3.846, 18.365], [-8.76, 6.622, 18.386]]}}, {"contact_face": "(210)", "contact_strains_percent": [5.4, -5.7], "area_angstrom2": 69.1, "formula": "Al16As36Hf16In16Ir44", "electron_barrier_eV": 0.74, "hole_barrier_eV": 0.62, "interface_energy_J_per_m2": 0.67, "rough_electron_barriers_at_the_semiconductors_upper_and_lower_faces_from_the_field_in_its_middle_eV": [1.04, 0.44], "k_mesh": [4, 4, 1], "largest_force_eV_per_angstrom": 0.071, "relaxation_settled": true, "thickest_mixed_layer_angstrom": 0.0, "contact_atoms": 60, "contact_atoms_over_3.6_angstrom_from_the_semiconductors": 34, "structure_from_the_learned_potential": {"lattice_angstrom": [[8.311, 0.0, 0.0], [0.0, 8.311, 0.0], [-0.717, -2.549, 38.119]], "species": ["Ir", "Ir", "Ir", "Ir", "Hf", "Hf", "Ir", "Ir", "Ir", "Ir", "Ir", "Ir", "Hf", "Hf", "Ir", "Ir", "As", "As", "As", "As", "In", "In", "In", "In", "As", "As", "As", "As", "Al", "Al", "Al", "Al", "As", "As", "As", "As", "In", "In", "In", "In", "As", "As", "As", "As", "Al", "Al", "Al", "Al", "As", "As", "As", "As", "In", "In", "In", "In", "As", "As", "As", "As", "Al", "Al", "Al", "Al", "As", "As", "As", "As", "In", "In", "In", "In", "As", "As", "As", "As", "Al", "Al", "As", "As", "Al", "Al", "As", "As", "Ir", "Ir", "Hf", "Hf", "Ir", "Ir", "Ir", "Ir", "Ir", "Ir", "Hf", "Hf", "Ir", "Ir", "Ir", "Ir", "Hf", "Hf", "Ir", "Ir", "Ir", "Ir", "Ir", "Ir", "Hf", "Hf", "Ir", "Ir", "Ir", "Ir", "Ir", "Ir", "Hf", "Hf", "Ir", "Ir", "Ir", "Ir", "Ir", "Ir", "Hf", "Hf", "Ir", "Ir"], "cartesian_positions_angstrom": [[4.86, 2.937, -15.703], [0.705, 2.937, -15.703], [2.788, 7.064, -15.593], [6.944, 7.064, -15.593], [0.72, 5.47, -14.741], [4.875, 5.47, -14.741], [6.942, 1.294, -14.764], [2.787, 1.294, -14.764], [2.793, 3.805, -14.05], [6.949, 3.805, -14.05], [4.852, 8.001, -13.816], [0.696, 8.001, -13.816], [0.756, 2.319, -13.117], [4.912, 2.319, -13.117], [2.698, 6.24, -12.893], [6.854, 6.24, -12.893], [6.932, 0.304, -12.379], [2.776, 0.304, -12.379], [7.457, 4.15, -11.724], [3.301, 4.15, -11.724], [1.972, 6.291, -10.323], [6.128, 6.291, -10.323], [6.165, 2.252, -10.196], [2.009, 2.252, -10.196], [4.093, 6.26, -8.658], [8.249, 6.26, -8.658], [4.1, 2.041, -8.574], [8.255, 2.041, -8.574], [0.021, -0.03, -7.236], [0.001, 4.17, -7.273], [4.176, 8.281, -7.236], [4.156, 4.17, -7.273], [6.251, -0.006, -5.903], [6.233, 4.163, -5.925], [2.095, -0.006, -5.903], [2.077, 4.163, -5.925], [6.233, 6.233, -4.298], [6.233, 2.078, -4.298], [2.078, 6.233, -4.298], [2.078, 2.078, -4.298], [0.0, 6.233, -2.695], [0.0, 2.078, -2.695], [4.156, 6.233, -2.695], [4.156, 2.078, -2.695], [0.0, 0.0, -1.348], [0.0, 4.156, -1.348], [4.156, 8.311, -1.348], [4.156, 4.156, -1.348], [6.233, 0.0, 0.0], [6.233, 4.156, 0.0], [2.078, 0.0, 0.0], [2.078, 4.156, 0.0], [6.233, 6.233, 1.603], [6.233, 2.078, 1.603], [2.078, 6.233, 1.603], [2.078, 2.078, 1.603], [0.0, 6.233, 3.206], [0.0, 2.078, 3.206], [4.156, 6.233, 3.206], [4.156, 2.078, 3.206], [0.0, 0.0, 4.554], [0.0, 4.156, 4.554], [4.156, 8.311, 4.554], [4.156, 4.156, 4.554], [6.233, -0.081, 5.877], [6.233, 4.193, 5.931], [2.077, -0.081, 5.877], [2.077, 4.193, 5.931], [6.232, 2.022, 7.394], [2.077, 2.022, 7.394], [2.074, 6.246, 7.643], [6.23, 6.246, 7.643], [8.31, 2.028, 8.961], [4.154, 2.028, 8.961], [8.308, 6.593, 9.266], [4.152, 6.593, 9.266], [0.007, 4.286, 9.873], [4.163, 4.286, 9.873], [6.237, 3.915, 11.373], [2.081, 3.915, 11.373], [8.299, 1.594, 11.374], [4.144, 1.594, 11.374], [2.062, 7.74, 12.134], [6.217, 7.74, 12.134], [2.065, 1.818, 12.634], [6.22, 1.819, 12.634], [8.29, 5.77, 12.736], [4.134, 5.77, 12.736], [4.141, 0.095, 13.53], [8.297, 0.095, 13.53], [2.054, 4.332, 13.753], [6.21, 4.332, 13.753], [6.219, 6.819, 14.508], [2.064, 6.819, 14.508], [8.292, 2.662, 14.512], [4.136, 2.662, 14.512], [6.217, 1.047, 15.346], [2.061, 1.047, 15.346], [4.142, 5.197, 15.396], [8.298, 5.197, 15.396], [8.294, 7.711, 16.274], [4.138, 7.711, 16.274], [2.062, 3.545, 16.309], [6.218, 3.545, 16.309], [8.3, 1.92, 17.122], [4.144, 1.92, 17.122], [2.061, 6.059, 17.182], [6.217, 6.059, 17.182], [8.294, 4.426, 18.071], [4.138, 4.426, 18.071], [2.063, 0.266, 18.029], [6.219, 0.266, 18.029], [8.299, 6.938, 18.931], [4.144, 6.938, 18.931], [2.061, 2.789, 18.921], [6.217, 2.789, 18.921], [8.295, 1.149, 19.768], [4.139, 1.149, 19.768], [2.065, 5.299, 19.838], [6.221, 5.299, 19.838], [8.299, 3.648, 20.729], [4.144, 3.648, 20.729], [2.064, 7.816, 20.687], [6.22, 7.816, 20.687], [8.3, 6.16, 21.595], [4.144, 6.16, 21.595], [2.064, 2.033, 21.524], [6.22, 2.033, 21.524]]}, "structure_relaxed_in_r2scan": {"lattice_angstrom": [[8.311, 0.0, 0.0], [0.0, 8.311, 0.0], [-0.721, -2.577, 38.099]], "species": ["Ir", "Ir", "Ir", "Ir", "Hf", "Hf", "Ir", "Ir", "Ir", "Ir", "Ir", "Ir", "Hf", "Hf", "Ir", "Ir", "As", "As", "As", "As", "In", "In", "In", "In", "As", "As", "As", "As", "Al", "Al", "Al", "Al", "As", "As", "As", "As", "In", "In", "In", "In", "As", "As", "As", "As", "Al", "Al", "Al", "Al", "As", "As", "As", "As", "In", "In", "In", "In", "As", "As", "As", "As", "Al", "Al", "Al", "Al", "As", "As", "As", "As", "In", "In", "In", "In", "As", "As", "As", "As", "Al", "Al", "As", "As", "Al", "Al", "As", "As", "Ir", "Ir", "Hf", "Hf", "Ir", "Ir", "Ir", "Ir", "Ir", "Ir", "Hf", "Hf", "Ir", "Ir", "Ir", "Ir", "Hf", "Hf", "Ir", "Ir", "Ir", "Ir", "Ir", "Ir", "Hf", "Hf", "Ir", "Ir", "Ir", "Ir", "Ir", "Ir", "Hf", "Hf", "Ir", "Ir", "Ir", "Ir", "Ir", "Ir", "Hf", "Hf", "Ir", "Ir"], "cartesian_positions_angstrom": [[4.87, 2.93, -15.673], [0.715, 2.93, -15.673], [2.784, 7.074, -15.577], [6.939, 7.074, -15.577], [0.718, 5.466, -14.756], [4.874, 5.466, -14.756], [6.945, 1.296, -14.757], [2.79, 1.296, -14.757], [2.8, 3.807, -14.046], [6.956, 3.807, -14.046], [4.847, 7.981, -13.844], [0.691, 7.981, -13.844], [0.764, 2.295, -13.123], [4.92, 2.295, -13.123], [2.699, 6.242, -12.909], [6.855, 6.242, -12.909], [6.932, 0.319, -12.4], [2.776, 0.319, -12.4], [7.496, 4.157, -11.727], [3.34, 4.157, -11.727], [1.93, 6.274, -10.353], [6.085, 6.274, -10.353], [6.19, 2.287, -10.193], [2.034, 2.287, -10.193], [4.06, 6.257, -8.673], [8.216, 6.257, -8.673], [4.113, 2.041, -8.575], [8.269, 2.041, -8.575], [0.014, -0.035, -7.238], [-0.001, 4.172, -7.276], [4.169, 8.276, -7.238], [4.155, 4.172, -7.276], [6.244, -0.006, -5.898], [6.231, 4.163, -5.92], [2.089, -0.006, -5.898], [2.076, 4.163, -5.92], [6.233, 6.233, -4.298], [6.233, 2.078, -4.298], [2.078, 6.233, -4.298], [2.078, 2.078, -4.298], [0.0, 6.233, -2.695], [0.0, 2.078, -2.695], [4.156, 6.233, -2.695], [4.156, 2.078, -2.695], [0.0, 0.0, -1.348], [0.0, 4.156, -1.348], [4.156, 8.311, -1.348], [4.156, 4.156, -1.348], [6.233, 0.0, 0.0], [6.233, 4.156, 0.0], [2.078, 0.0, 0.0], [2.078, 4.156, 0.0], [6.233, 6.233, 1.603], [6.233, 2.078, 1.603], [2.078, 6.233, 1.603], [2.078, 2.078, 1.603], [0.0, 6.233, 3.206], [0.0, 2.078, 3.206], [4.156, 6.233, 3.206], [4.156, 2.078, 3.206], [0.0, 0.0, 4.554], [0.0, 4.156, 4.554], [4.156, 8.311, 4.554], [4.156, 4.156, 4.554], [6.233, -0.06, 5.88], [6.232, 4.214, 5.928], [2.077, -0.06, 5.88], [2.077, 4.214, 5.928], [6.228, 2.048, 7.406], [2.072, 2.048, 7.407], [2.073, 6.269, 7.64], [6.229, 6.269, 7.64], [8.305, 2.043, 8.987], [4.149, 2.043, 8.987], [8.306, 6.588, 9.24], [4.15, 6.588, 9.24], [-0.007, 4.303, 9.899], [4.149, 4.303, 9.899], [6.224, 3.928, 11.406], [2.068, 3.928, 11.406], [8.298, 1.594, 11.404], [4.143, 1.594, 11.404], [2.066, 7.721, 12.128], [6.221, 7.721, 12.128], [2.064, 1.811, 12.679], [6.22, 1.811, 12.679], [8.3, 5.786, 12.746], [4.144, 5.786, 12.746], [4.143, 0.107, 13.575], [8.298, 0.107, 13.575], [2.066, 4.323, 13.778], [6.222, 4.323, 13.778], [6.22, 6.816, 14.493], [2.064, 6.816, 14.493], [8.298, 2.66, 14.536], [4.143, 2.66, 14.536], [6.222, 1.03, 15.336], [2.067, 1.03, 15.336], [4.143, 5.194, 15.377], [8.298, 5.194, 15.377], [8.297, 7.706, 16.274], [4.142, 7.706, 16.274], [2.061, 3.522, 16.322], [6.216, 3.522, 16.322], [8.297, 1.908, 17.157], [4.141, 1.908, 17.157], [2.064, 6.057, 17.175], [6.22, 6.057, 17.175], [8.295, 4.416, 18.052], [4.14, 4.416, 18.052], [2.062, 0.256, 18.041], [6.217, 0.256, 18.041], [8.296, 6.921, 18.922], [4.141, 6.921, 18.922], [2.06, 2.773, 18.924], [6.215, 2.773, 18.924], [8.296, 1.124, 19.773], [4.14, 1.124, 19.773], [2.064, 5.284, 19.805], [6.219, 5.284, 19.805], [8.296, 3.629, 20.697], [4.14, 3.629, 20.697], [2.065, 7.792, 20.665], [6.221, 7.792, 20.665], [8.298, 6.133, 21.578], [4.142, 6.133, 21.578], [2.06, 2.008, 21.501], [6.216, 2.008, 21.501]]}}, {"contact_face": "(100)", "contact_strains_percent": [5.4, 5.4], "area_angstrom2": 86.3, "formula": "Al21As43Hf21In21Ir60", "electron_barrier_eV": 0.66, "hole_barrier_eV": 0.7, "interface_energy_J_per_m2": 0.71, "rough_electron_barriers_at_the_semiconductors_upper_and_lower_faces_from_the_field_in_its_middle_eV": [0.72, 0.6], "k_mesh": [4, 4, 1], "largest_force_eV_per_angstrom": 0.094, "relaxation_settled": true, "thickest_mixed_layer_angstrom": 0.4, "contact_atoms": 81, "contact_atoms_over_3.6_angstrom_from_the_semiconductors": 47, "structure_from_the_learned_potential": {"lattice_angstrom": [[4.156, 8.311, 0.0], [-8.311, 4.156, 0.0], [3.538, 0.152, 39.503]], "species": ["Ir", "Ir", "Ir", "Ir", "Ir", "Ir", "Ir", "Ir", "Ir", "Ir", "Hf", "Hf", "Hf", "Hf", "Hf", "Ir", "Ir", "Ir", "Ir", "Ir", "As", "As", "As", "As", "As", "In", "In", "In", "In", "In", "As", "As", "As", "As", "As", "In", "Al", "Al", "Al", "Al", "Al", "As", "As", "As", "As", "As", "In", "In", "In", "In", "In", "As", "As", "As", "As", "As", "Al", "Al", "Al", "Al", "Al", "As", "As", "As", "As", "As", "In", "In", "In", "In", "In", "As", "As", "As", "As", "As", "Al", "Al", "Al", "Al", "Al", "As", "As", "As", "As", "As", "In", "In", "In", "In", "In", "As", "As", "As", "As", "As", "Hf", "Al", "As", "Al", "Al", "As", "Al", "Al", "Al", "As", "Ir", "Ir", "Ir", "Ir", "Ir", "Ir", "Ir", "Ir", "Ir", "Ir", "Ir", "Ir", "Ir", "Hf", "Hf", "Ir", "Hf", "Hf", "Hf", "Ir", "Ir", "Ir", "Ir", "Ir", "Ir", "Ir", "Ir", "Ir", "Ir", "Ir", "Hf", "Hf", "Hf", "Hf", "Hf", "Ir", "Ir", "Ir", "Ir", "Ir", "Ir", "Ir", "Ir", "Ir", "Ir", "Ir", "Ir", "Ir", "Ir", "Ir", "Hf", "Hf", "Hf", "Hf", "Hf", "Ir", "Ir", "Ir", "Ir", "Ir"], "cartesian_positions_angstrom": [[-3.594, 7.21, -15.418], [-3.987, 4.304, -15.409], [-3.185, 10.175, -15.397], [-0.707, 6.821, -15.41], [2.226, 6.413, -15.384], [-0.304, 9.726, -15.414], [-1.058, 3.918, -15.377], [1.836, 3.506, -15.396], [-6.946, 4.782, -15.388], [2.654, 9.35, -15.36], [0.592, 5.206, -13.648], [3.794, 7.678, -13.6], [-5.211, 5.947, -13.664], [-1.992, 8.444, -13.674], [-2.766, 2.665, -13.626], [-1.533, 11.385, -13.562], [-2.31, 5.515, -13.448], [-4.783, 8.883, -13.474], [0.835, 8.116, -13.452], [0.29, 2.352, -13.409], [1.964, 3.731, -11.804], [-6.865, 4.605, -11.905], [2.272, 8.02, -11.42], [-1.161, 3.87, -11.82], [-0.432, 9.902, -11.903], [-3.391, 10.027, -11.374], [-3.486, 6.777, -11.332], [-0.587, 6.9, -11.353], [-2.248, 2.012, -10.052], [-6.309, 6.046, -9.729], [-3.844, 10.316, -8.702], [-3.938, 6.209, -8.691], [-0.374, 6.295, -8.649], [-0.301, 10.444, -8.653], [-0.169, 2.072, -8.418], [2.022, 6.094, -9.577], [-4.096, 4.086, -7.288], [-4.079, 8.274, -7.3], [0.032, -0.058, -7.211], [-0.051, 4.21, -7.226], [-0.024, 8.415, -7.301], [-6.186, 4.167, -5.912], [-6.206, 8.333, -5.966], [2.068, 8.276, -5.932], [-2.086, 4.164, -5.867], [-2.062, 8.305, -5.886], [-2.078, 10.389, -4.298], [-6.233, 6.233, -4.298], [2.078, 6.233, -4.298], [-2.078, 2.078, -4.298], [-2.078, 6.233, -4.298], [-4.156, 2.078, -2.695], [-4.156, 6.233, -2.695], [-4.156, 10.389, -2.695], [0.0, 2.078, -2.695], [0.0, 6.233, -2.695], [-4.156, 4.156, -1.348], [-4.156, 8.311, -1.348], [0.0, 0.0, -1.348], [0.0, 4.156, -1.348], [0.0, 8.311, -1.348], [-6.233, 4.156, 0.0], [-6.233, 8.311, 0.0], [2.078, 8.311, 0.0], [-2.078, 4.156, 0.0], [-2.078, 8.311, 0.0], [-2.078, 10.389, 1.603], [-6.233, 6.233, 1.603], [2.078, 6.233, 1.603], [-2.078, 2.078, 1.603], [-2.078, 6.233, 1.603], [-4.156, 2.078, 3.206], [-4.156, 6.233, 3.206], [-4.156, 10.389, 3.206], [0.0, 2.078, 3.206], [0.0, 6.233, 3.206], [-4.156, 4.156, 4.554], [-4.156, 8.311, 4.554], [0.0, 0.0, 4.554], [0.0, 4.156, 4.554], [0.0, 8.311, 4.554], [-6.233, 4.188, 5.839], [-6.2, 8.339, 5.886], [2.053, 8.428, 5.95], [-2.096, 4.097, 5.99], [-2.081, 8.336, 5.889], [-2.202, 10.448, 7.417], [-6.179, 6.255, 7.456], [2.082, 6.305, 7.444], [-2.012, 6.278, 7.468], [-2.123, 2.09, 7.797], [0.093, 5.554, 8.952], [-4.094, 5.662, 9.07], [-4.202, 10.57, 9.076], [0.189, 1.767, 9.15], [-0.352, 10.331, 9.19], [-1.729, 6.02, 10.846], [-3.811, 12.376, 10.985], [1.6, 8.559, 11.172], [-4.983, 3.555, 11.162], [-1.246, 9.111, 11.212], [-2.118, 3.282, 11.238], [1.158, 5.725, 11.224], [-4.192, 9.532, 11.232], [0.674, 2.84, 11.261], [-4.618, 6.554, 11.288], [-5.89, 8.235, 12.561], [-6.294, 5.254, 12.569], [-2.94, 7.803, 12.576], [-0.075, 7.388, 12.638], [-2.536, 10.741, 12.662], [2.856, 7.016, 12.673], [-0.927, 1.524, 12.692], [-3.389, 4.875, 12.729], [0.42, 10.273, 12.745], [-0.504, 4.509, 12.744], [-7.942, 4.073, 14.586], [-1.328, 9.042, 14.593], [1.208, 5.709, 14.6], [0.811, 2.791, 14.648], [-4.21, 9.452, 14.648], [-4.629, 6.579, 14.612], [-5.076, 3.659, 14.672], [-1.737, 6.181, 14.68], [1.604, 8.612, 14.699], [-2.124, 3.24, 14.669], [-2.558, 10.706, 16.504], [-0.871, 1.571, 16.511], [-3.39, 4.899, 16.503], [-5.878, 8.234, 16.507], [-0.059, 7.388, 16.514], [0.35, 10.295, 16.51], [-6.288, 5.323, 16.513], [-0.45, 4.485, 16.492], [-2.981, 7.815, 16.516], [2.874, 6.968, 16.513], [-5.05, 3.648, 18.405], [0.769, 2.832, 18.41], [-1.721, 6.136, 18.406], [-4.216, 9.473, 18.42], [1.608, 8.64, 18.411], [-1.305, 9.045, 18.412], [-3.789, 12.373, 18.413], [-2.134, 3.233, 18.404], [-4.632, 6.556, 18.414], [1.192, 5.735, 18.415], [-2.543, 10.716, 20.308], [-0.885, 1.577, 20.302], [-3.387, 4.898, 20.295], [-5.877, 8.224, 20.302], [-0.061, 7.391, 20.303], [0.36, 10.312, 20.3], [-6.288, 5.314, 20.306], [-0.469, 4.48, 20.304], [-2.964, 7.804, 20.302], [2.86, 6.982, 20.312], [-5.045, 3.664, 22.169], [0.781, 2.812, 22.168], [-1.736, 6.141, 22.159], [-4.213, 9.465, 22.166], [1.595, 8.652, 22.157], [-1.307, 9.056, 22.22], [-3.78, 12.363, 22.231], [-2.133, 3.249, 22.205], [-4.638, 6.564, 22.211], [1.183, 5.712, 22.213]]}, "structure_relaxed_in_r2scan": {"lattice_angstrom": [[4.156, 8.311, 0.0], [-8.311, 4.156, 0.0], [3.543, 0.145, 39.434]], "species": ["Ir", "Ir", "Ir", "Ir", "Ir", "Ir", "Ir", "Ir", "Ir", "Ir", "Hf", "Hf", "Hf", "Hf", "Hf", "Ir", "Ir", "Ir", "Ir", "Ir", "As", "As", "As", "As", "As", "In", "In", "In", "In", "In", "As", "As", "As", "As", "As", "In", "Al", "Al", "Al", "Al", "Al", "As", "As", "As", "As", "As", "In", "In", "In", "In", "In", "As", "As", "As", "As", "As", "Al", "Al", "Al", "Al", "Al", "As", "As", "As", "As", "As", "In", "In", "In", "In", "In", "As", "As", "As", "As", "As", "Al", "Al", "Al", "Al", "Al", "As", "As", "As", "As", "As", "In", "In", "In", "In", "In", "As", "As", "As", "As", "As", "Hf", "Al", "As", "Al", "Al", "As", "Al", "Al", "Al", "As", "Ir", "Ir", "Ir", "Ir", "Ir", "Ir", "Ir", "Ir", "Ir", "Ir", "Ir", "Ir", "Ir", "Hf", "Hf", "Ir", "Hf", "Hf", "Hf", "Ir", "Ir", "Ir", "Ir", "Ir", "Ir", "Ir", "Ir", "Ir", "Ir", "Ir", "Hf", "Hf", "Hf", "Hf", "Hf", "Ir", "Ir", "Ir", "Ir", "Ir", "Ir", "Ir", "Ir", "Ir", "Ir", "Ir", "Ir", "Ir", "Ir", "Ir", "Hf", "Hf", "Hf", "Hf", "Hf", "Ir", "Ir", "Ir", "Ir", "Ir"], "cartesian_positions_angstrom": [[-3.591, 7.229, -15.412], [-4.012, 4.301, -15.391], [-3.191, 10.177, -15.393], [-0.712, 6.823, -15.394], [2.22, 6.405, -15.382], [-0.313, 9.726, -15.391], [-1.058, 3.918, -15.372], [1.834, 3.509, -15.386], [-6.937, 4.788, -15.382], [2.647, 9.361, -15.351], [0.577, 5.219, -13.661], [3.787, 7.66, -13.632], [-5.186, 5.959, -13.675], [-2.01, 8.436, -13.653], [-2.782, 2.673, -13.638], [-1.571, 11.392, -13.541], [-2.323, 5.519, -13.462], [-4.806, 8.902, -13.513], [0.881, 8.113, -13.49], [0.296, 2.349, -13.418], [2.007, 3.746, -11.813], [-6.912, 4.637, -11.926], [2.296, 8.008, -11.41], [-1.172, 3.872, -11.819], [-0.416, 9.893, -11.911], [-3.38, 10.012, -11.382], [-3.443, 6.72, -11.306], [-0.551, 6.933, -11.355], [-2.267, 2.022, -10.062], [-6.323, 6.029, -9.752], [-3.844, 10.307, -8.704], [-3.962, 6.2, -8.688], [-0.339, 6.296, -8.644], [-0.296, 10.439, -8.637], [-0.177, 2.078, -8.422], [2.035, 6.033, -9.633], [-4.104, 4.072, -7.273], [-4.082, 8.269, -7.3], [0.025, -0.054, -7.219], [-0.045, 4.206, -7.218], [-0.014, 8.419, -7.292], [-6.194, 4.168, -5.907], [-6.202, 8.33, -5.957], [2.072, 8.28, -5.92], [-2.085, 4.168, -5.863], [-2.061, 8.303, -5.881], [-2.078, 10.389, -4.298], [-6.233, 6.233, -4.298], [2.078, 6.233, -4.298], [-2.078, 2.078, -4.298], [-2.078, 6.233, -4.298], [-4.156, 2.078, -2.695], [-4.156, 6.233, -2.695], [-4.156, 10.389, -2.695], [0.0, 2.078, -2.695], [0.0, 6.233, -2.695], [-4.156, 4.156, -1.348], [-4.156, 8.311, -1.348], [0.0, 0.0, -1.348], [0.0, 4.156, -1.348], [0.0, 8.311, -1.348], [-6.233, 4.156, 0.0], [-6.233, 8.311, 0.0], [2.078, 8.311, 0.0], [-2.078, 4.156, 0.0], [-2.078, 8.311, 0.0], [-2.078, 10.389, 1.603], [-6.233, 6.233, 1.603], [2.078, 6.233, 1.603], [-2.078, 2.078, 1.603], [-2.078, 6.233, 1.603], [-4.156, 2.078, 3.206], [-4.156, 6.233, 3.206], [-4.156, 10.389, 3.206], [0.0, 2.078, 3.206], [0.0, 6.233, 3.206], [-4.156, 4.156, 4.554], [-4.156, 8.311, 4.554], [0.0, 0.0, 4.554], [0.0, 4.156, 4.554], [0.0, 8.311, 4.554], [-6.232, 4.194, 5.844], [-6.207, 8.343, 5.89], [2.054, 8.42, 5.946], [-2.093, 4.131, 5.994], [-2.079, 8.352, 5.874], [-2.188, 10.45, 7.432], [-6.189, 6.256, 7.476], [2.07, 6.305, 7.468], [-2.006, 6.326, 7.497], [-2.123, 2.096, 7.782], [0.086, 5.493, 8.964], [-4.09, 5.635, 9.068], [-4.203, 10.521, 9.07], [0.173, 1.774, 9.166], [-0.325, 10.342, 9.193], [-1.716, 6.024, 10.854], [-3.805, 12.358, 10.995], [1.602, 8.567, 11.204], [-4.986, 3.549, 11.168], [-1.247, 9.109, 11.229], [-2.118, 3.296, 11.233], [1.162, 5.724, 11.252], [-4.189, 9.527, 11.241], [0.676, 2.832, 11.277], [-4.614, 6.546, 11.294], [-5.879, 8.218, 12.61], [-6.275, 5.273, 12.585], [-2.94, 7.785, 12.613], [-0.079, 7.38, 12.663], [-2.533, 10.737, 12.658], [2.85, 7.006, 12.68], [-0.932, 1.541, 12.723], [-3.374, 4.889, 12.771], [0.425, 10.29, 12.776], [-0.509, 4.502, 12.76], [-7.95, 4.084, 14.59], [-1.316, 9.06, 14.606], [1.206, 5.717, 14.61], [0.805, 2.802, 14.656], [-4.194, 9.468, 14.639], [-4.631, 6.571, 14.606], [-5.086, 3.646, 14.666], [-1.717, 6.172, 14.682], [1.606, 8.611, 14.695], [-2.125, 3.227, 14.667], [-2.56, 10.71, 16.508], [-0.877, 1.568, 16.511], [-3.388, 4.889, 16.502], [-5.87, 8.231, 16.503], [-0.05, 7.392, 16.512], [0.349, 10.294, 16.506], [-6.287, 5.313, 16.497], [-0.458, 4.478, 16.509], [-2.983, 7.816, 16.503], [2.87, 6.971, 16.501], [-5.043, 3.65, 18.39], [0.783, 2.817, 18.39], [-1.723, 6.142, 18.388], [-4.213, 9.472, 18.398], [1.613, 8.64, 18.394], [-1.308, 9.049, 18.394], [-3.792, 12.375, 18.393], [-2.134, 3.234, 18.386], [-4.629, 6.558, 18.386], [1.198, 5.727, 18.388], [-2.546, 10.718, 20.272], [-0.877, 1.573, 20.275], [-3.387, 4.898, 20.27], [-5.876, 8.223, 20.27], [-0.055, 7.387, 20.268], [0.351, 10.306, 20.271], [-6.292, 5.314, 20.266], [-0.462, 4.479, 20.261], [-2.968, 7.798, 20.267], [2.856, 6.976, 20.276], [-5.045, 3.662, 22.125], [0.785, 2.814, 22.122], [-1.719, 6.138, 22.108], [-4.208, 9.464, 22.117], [1.608, 8.647, 22.114], [-1.296, 9.055, 22.141], [-3.78, 12.374, 22.171], [-2.125, 3.242, 22.134], [-4.63, 6.57, 22.158], [1.183, 5.716, 22.158]]}}], "notes_on_the_results": {"notes": ["in cell 3 the two interfaces together are rich in the semiconductor's anions, as the search could choose among a face's endings and add atoms; a real contact with fewer to draw on could have another barrier", "the search could add or remove atoms at the chemical potentials given, as if from a reservoir, and the interface energy includes what that gained; had the two crystals been their only source, with pure elements left over or the alloy's proportions shifted, the same cells would give 1.11 J/m², or less if those elements reacted in turn", "along (001) this ordered alloy is a stack of pure planes, and the search tried only three of each face's four endings, so which parent compound's layer meets the contact, and a surplus of up to a plane, may come from that limit or from only a slight preference"]}, "run_times": ["structure search with the learned potential PET-MAD, 7 runs (118 to 192 atoms): 559 to 1,298 s each on 16 vCPUs (AMD EPYC).", "r²SCAN relaxation in our DFT code, 4 runs (121 to 166 atoms): 126 to 340 s each on 16 vCPUs (AMD EPYC, Intel Xeon).", "r²SCAN single point in our DFT code (121 atoms): 709 s on 16 vCPUs (Intel Xeon).", "r²SCAN single point in our DFT code, 2 runs (153 to 166 atoms): 203 to 274 s each on 60 vCPUs (AMD EPYC, Intel Xeon).", "r²SCAN single point in our DFT code (128 atoms): 265 s on 16 vCPUs (AMD EPYC)."]}